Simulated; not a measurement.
{"formula": "BaCa3Ge2", "space_group": "Pmc2_1", "property": "phonon spectrum", "method": {"name": "harmonic phonons by finite displacements in r²SCAN", "program": "The DFT code for the forces and phonopy 4.13 for the interpolation, with our own scripts for the force constants and sums", "known_error": "In our tests of r²SCAN on insulators without moments, the highest optical frequency at Γ, without any longitudinal shift, was typically 1.3% from the measured one (91 crystals) and the entropy at 298 K 1.2% (62), with nine in ten within about 6 and 4%, but one soft polar mode was 30% too low."}, "notes": ["The force constants are from frozen waves at 8 distinct wavevectors, on a superlattice that is at least 9 Å across.", "The LO–TO splitting is from Born charges and ε∞ found by perturbation theory with r²SCAN.", "The optical frequencies at Γ are without the shift of the longitudinal modes.", "On a superlattice under 10 Å across the displacements may be off by 5% or more, since it has few of the long waves on which they rest.", "The sums over the modes are given whether or not the crystal survives to each temperature, and leave out anharmonicity and thermal expansion.", "An instability between the calculated wavevectors could be missed, as could a weak one to a uniform strain.", "The Debye temperature is that of a Debye spectrum with the same mean frequency, and can lie far from the usual one, which rests on the sound waves.", "The dispersion's lines are in the reciprocal axes of the conventional cell, and run from Γ up to the wave that doubles the primitive cell. A point with * is interpolated, which is least sure for the lowest branches, and can make a real mode imaginary. At ζ = 0 the longitudinal modes have their shift for that direction. On a superlattice under 10 Å across, a low mode with * can be off by half or more, as one was in our test of HfVGe.", "Wavevectors q are in the reciprocal axes of the conventional cell."], "structure": {"cell": {"a": 4.972, "b": 9.083, "c": 8.188}, "sites": [["Ba", "2a", 0, 0.075, 0], ["Ca", "2a", 0, 0.3339, 0.3731], ["Ca", "2b", 0.5, 0.1827, 0.6647], ["Ca", "2b", 0.5, 0.4306, 0.0539], ["Ge", "2a", 0, 0.3604, 0.7438], ["Ge", "2b", 0.5, 0.1547, 0.2852]], "relaxed_in": "r²SCAN", "starting_structure": "a calculated one from the Alexandria database"}, "values": {"has_imaginary_modes": false, "highest_frequency_cm-1": 220, "optical_frequencies_at_gamma_cm-1": [58, 61, 69, 72, 74, 74, 82, 89, 95, 98, 102, 102, 109, 114, 120, 120, 121, 126, 131, 136, 153, 160, 162, 170, 179, 181, 185, 192, 196, 201, 202, 204, 211], "highest_longitudinal_frequency_at_gamma_cm-1": 219, "frequencies_at_zone_boundary_cm-1": {"q = (0, 1/2, 0)": [35, 39, 46, 47, 56, 67, 71, 79, 81, 83, 86, 94, 98, 98, 107, 110, 112, 117, 122, 123, 130, 131, 134, 154, 161, 168, 173, 176, 182, 183, 196, 198, 199, 203, 208, 220], "q = (1/2, 0, 0)": [37, 50, 60, 63, 67, 70, 71, 77, 80, 82, 96, 98, 101, 104, 106, 110, 111, 129, 129, 132, 138, 139, 139, 141, 153, 155, 164, 176, 177, 181, 196, 198, 202, 204, 211, 214], "q = (0, 0, 1/2)": [38, 38, 48, 48, 63, 63, 68, 68, 76, 76, 91, 91, 92, 92, 108, 108, 116, 116, 118, 118, 134, 134, 148, 148, 168, 168, 179, 179, 183, 183, 197, 197, 203, 203, 208, 208], "q = (1/2, 1/2, 0)": [40, 44, 50, 59, 63, 75, 77, 78, 79, 86, 91, 96, 100, 102, 106, 115, 124, 124, 125, 128, 135, 138, 140, 147, 156, 158, 169, 171, 171, 176, 196, 197, 203, 206, 212, 218], "q = (0, 1/2, 1/2)": [46, 46, 49, 49, 62, 62, 66, 66, 84, 84, 93, 93, 97, 97, 110, 110, 116, 116, 118, 118, 119, 119, 145, 145, 166, 166, 177, 177, 184, 184, 196, 196, 204, 204, 213, 213], "q = (1/2, 1/2, 1/2)": [51, 51, 54, 54, 71, 71, 79, 79, 84, 84, 88, 88, 97, 97, 102, 102, 119, 119, 125, 125, 142, 142, 144, 144, 156, 156, 167, 167, 172, 172, 196, 196, 212, 212, 217, 217], "q = (1/2, 0, 1/2)": [51, 51, 57, 57, 70, 70, 74, 74, 81, 81, 90, 90, 103, 103, 113, 113, 118, 118, 122, 122, 139, 139, 140, 140, 156, 156, 169, 169, 174, 174, 197, 197, 211, 211, 213, 213]}, "dispersion_cm-1": {"(ζ, 0, 0)": {"ζ = 0": [0, 0, 0, 58, 61, 69, 73, 74, 75, 89, 95, 97, 98, 102, 102, 109, 115, 120, 121, 126, 131, 136, 141, 153, 160, 162, 170, 179, 181, 192, 196, 201, 202, 203, 204, 211], "ζ = 1/4*": [36, 43, 56, 58, 63, 63, 66, 69, 80, 87, 99, 100, 101, 104, 105, 114, 115, 117, 121, 127, 131, 138, 140, 148, 153, 161, 165, 171, 183, 189, 197, 199, 203, 204, 209, 210], "ζ = 1/2": [37, 50, 60, 63, 67, 70, 71, 77, 80, 82, 96, 98, 101, 104, 106, 110, 111, 129, 129, 132, 138, 139, 139, 141, 153, 155, 164, 176, 177, 181, 196, 198, 202, 204, 211, 214]}, "(0, ζ, 0)": {"ζ = 0": [0, 0, 0, 58, 61, 69, 72, 73, 74, 82, 94, 95, 98, 102, 103, 109, 115, 120, 120, 121, 128, 136, 140, 160, 160, 168, 170, 179, 181, 185, 192, 201, 201, 202, 204, 219], "ζ = 1/4*": [21, 22, 35, 55, 60, 63, 72, 76, 80, 83, 89, 94, 100, 101, 107, 110, 113, 119, 120, 122, 126, 135, 138, 156, 162, 168, 172, 177, 181, 184, 194, 198, 201, 202, 207, 220], "ζ = 1/2": [35, 39, 46, 47, 56, 67, 71, 79, 81, 83, 86, 94, 98, 98, 107, 110, 112, 117, 122, 123, 130, 131, 134, 154, 161, 168, 173, 176, 182, 183, 196, 198, 199, 203, 208, 220]}, "(0, 0, ζ)": {"ζ = 0": [0, 0, 0, 60, 61, 69, 72, 73, 74, 82, 89, 95, 102, 102, 104, 109, 119, 120, 121, 126, 131, 132, 138, 153, 162, 168, 179, 181, 181, 185, 192, 196, 202, 202, 206, 211], "ζ = 1/4*": [22, 25, 36, 56, 62, 65, 67, 71, 71, 85, 87, 93, 98, 99, 107, 114, 114, 115, 120, 123, 131, 135, 141, 152, 164, 169, 179, 180, 182, 185, 194, 199, 200, 204, 206, 210], "ζ = 1/2": [38, 38, 48, 48, 63, 63, 68, 68, 76, 76, 91, 91, 92, 92, 108, 108, 116, 116, 118, 118, 134, 134, 148, 148, 168, 168, 179, 179, 183, 183, 197, 197, 203, 203, 208, 208]}}, "density_of_states": {"bin_width_cm-1": 20, "percent_of_modes": [0, 3, 9, 12, 13, 14, 12, 8, 10, 9, 11, 0]}, "mean_frequency_cm-1": 126, "mean_frequency_by_element_cm-1": {"Ba": 76, "Ca": 149, "Ge": 115}, "debye_temperature_of_the_mean_frequency_K": 241, "widest_gap_cm-1": 0, "zero_point_energy_meV_per_atom": 23.3, "vibrational_free_energy_meV_per_atom": {"50 K": 22, "100 K": 17, "200 K": -9, "298 K": -45, "600 K": -201, "1000 K": -468}, "vibrational_entropy_J_per_K_mol_atoms": {"50 K": 5.9, "100 K": 16.2, "200 K": 31.0, "298 K": 40.4, "600 K": 57.5, "1000 K": 70.2}, "isochoric_heat_capacity_J_per_K_mol_atoms": {"50 K": 10.6, "100 K": 18.8, "200 K": 23.1, "298 K": 24.1, "600 K": 24.7, "1000 K": 24.9}, "isochoric_specific_heat_at_298_K_J_per_g_K": 0.359, "mean_on_site_force_constant_N_per_m": {"Ba": 55, "Ca": 59, "Ge": 63}, "rms_displacement_along_one_axis_at_298_K_Å": {"Ba": 0.12, "Ca": 0.13, "Ge": 0.114}, "rms_displacement_along_one_axis_at_0_K_Å": {"Ba": 0.043, "Ca": 0.059, "Ge": 0.048}, "rms_displacement_by_axis_at_298_K_Å": {"Ba": {"a": 0.121, "b": 0.126, "c": 0.112}, "Ca": {"a": 0.134, "b": 0.121, "c": 0.135}, "Ge": {"a": 0.116, "b": 0.11, "c": 0.117}}}, "ground_state": {"method": "r²SCAN", "program": "dft", "energy_above_hull_meV_per_atom": 22, "magnetic_order": "none"}, "notes_on_the_results": {"notes": ["The zone's boundary is listed only where a wave doubles the cell. The softest mode there has 50% of its kinetic energy on Ba, 35% on Ge and 15% on Ca, and moves the atoms mostly along a.", "The spectrum has no gap wider than 6 cm⁻¹.", "The remaining notes are on the crystal's structure and ground state.", "At its size, the gap in r²SCAN is typically 20 to 40% too narrow, by our tests, and can be under half the real one."]}, "run_times": {"this_property": ["r²SCAN single point (12 atoms, 192 k-points): 69 s on 4 vCPUs (Intel Xeon).", "r²SCAN single point, 98 runs: from 25 s (12 atoms, 192 k-points) to 2.7 min (24 atoms, 96 k-points) on 16 vCPUs, summing to 2.3 h.", "r²SCAN DFPT permittivity and Born charges with their ground state (12 atoms, 108 k-points, further k-points of its own for the field's response): 2.5 min on 16 vCPUs (Intel Xeon).", "phonopy, phonon spectrum and thermal properties from given force constants (12 atoms): 2 s on 4 vCPUs (AMD EPYC).", "phonopy, phonon density of states from given force constants (12 atoms): 2 s on 4 vCPUs (AMD EPYC).", "phonopy, phonon dispersion from given force constants (12 atoms): 1 s on 4 vCPUs (AMD EPYC).", "Together these used 37 vCPU-hours."]}}